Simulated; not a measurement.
{"formula": "Mg17PdAl11", "space_group": "Cm", "property": "plasma frequency and Fermi velocity", "method": {"name": "r²SCAN", "program": "The DFT code and BoltzTraP2 26.3.1", "known_error": "In our tests on 28 metals, its plasma frequencies missed the measured ones by 13% in the median and were mostly too high, most of all in the magnets Fe and FeSn, at 1.7 and 2.6 times the measured."}, "notes": ["BoltzTraP2 interpolated the bands from 5711 irreducible k-points. The sums over the Fermi surface are at 300 K, without spin–orbit coupling. The plasma frequency is Drude's, unscreened. All electrons are taken to have one mean free path λ, which isn't calculated. Correlations that make electrons heavier are left out."], "structure": {"cell": {"a": 10.421, "b": 14.771, "c": 8.934, "beta": 125.12}, "sites": [["Mg", "2a", 0, 0, 0], ["Mg", "2a", -0.002, 0, 0.642], ["Mg", "2a", 0.3176, 0, 0.7083], ["Mg", "2a", 0.3499, 0, 0.3428], ["Mg", "2a", 0.6105, 0, 0.2798], ["Mg", "4b", 0.0161, 0.3016, 0.3121], ["Mg", "4b", 0.0446, 0.359, 0.9978], ["Mg", "4b", 0.2005, 0.1998, 0.6814], ["Mg", "4b", 0.3294, 0.3311, 0.0022], ["Mg", "4b", 0.3409, 0.3439, 0.3877], ["Mg", "4b", 0.4428, 0.1578, 0.5979], ["Pd", "2a", 0.8213, 0, 0.182], ["Al", "2a", 0.6405, 0, 0.8331], ["Al", "4b", 0.0871, 0.0906, 0.3601], ["Al", "4b", 0.1847, 0.1822, 0.1846], ["Al", "4b", 0.225, 0.4085, 0.6317], ["Al", "4b", 0.2753, 0.0898, 0.9941], ["Al", "4b", 0.4973, 0.3182, 0.8104]], "relaxed_in": "r²SCAN", "starting_structure": "a calculated one from the Materials Project"}, "values": {"plasma_frequency_eV": 3.88, "rms_fermi_velocity_1e5_m_per_s": 5.67, "resistivity_times_mean_free_path_1e-16_ohm_m2": 20.1, "lowest_plasma_frequency_eV": 3.79, "highest_plasma_frequency_eV": 3.99, "resistivity_times_mean_free_path_along_best_axis_1e-16_ohm_m2": 18.9, "resistivity_times_mean_free_path_along_worst_axis_1e-16_ohm_m2": 20.9}, "ground_state": {"method": "r²SCAN", "program": "dft", "energy_above_hull_meV_per_atom": 13, "magnetic_order": "none"}, "notes_on_the_results": {"notes": ["The plasma frequency is 3.99 eV at 19° from the normal to the bc plane, 3.84 at 19° from c and 3.79 along b, with a root mean square of 3.88. On their own k-mesh, these sums have 0.35 states per eV and atom at the Fermi level.", "The resistivity times λ is 18.9 × 10⁻¹⁶ Ω m² along [101], 20.5 at 9° from [10−1] and 20.9 along b, with a harmonic mean of 20.1."]}, "run_times": {"this_property": ["r²SCAN single point with band energies, 17 runs (29 atoms, 90 k-points): from 40 s (bands at 48 k-points) to 4.3 min (bands at 1,031 k-points) on 16 vCPUs (AMD EPYC), summing to 45 min.", "BoltzTraP2, band interpolation and Boltzmann transport, 5 runs (29 atoms): from 6 s (10 bands, 48 irreducible k-points) to 26 s (12 bands, 2,062 irreducible k-points) on 4 vCPUs (AMD EPYC), summing to 53 s.", "BoltzTraP2, band interpolation and Boltzmann transport (29 atoms, 12 bands, 5,711 irreducible k-points): 98 s on 32 vCPUs (AMD EPYC).", "Together these used 13 vCPU-hours."]}}